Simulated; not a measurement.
{"material": "La3Nb2N6", "space_group": "I4/mmm (139)", "method": "Plane-wave PAW DFT in our DFT code, on a perfect, fully ordered crystal, which may really be disordered, or stable only at another pressure or temperature. The main method, r²SCAN, relaxed it at 0 K within its space group, and searched its primitive cell for a lower electronic or magnetic state. Its Fermi surface is in r²SCAN, PBEsol, LAK (the meta-GGA of Lebeda, Aschebrock and Kümmel), HSE06 and r²SCAN with spin–orbit coupling, all from that structure and any moments, with no further search. Spin–orbit coupling is left out unless it's named. The interpolated bands were cut into sheets at a row of energies, for a thermal mean at 295 K, and Chambers's formula was summed over the electrons' semiclassical orbits on them, without magnetic breakdown. Except in any section on phonons, the scattering isn't calculated. Every state is assumed to have either the same mean free path λ or the same relaxation time, whose size then cancels from the weak-field Hall coefficient. In r²SCAN, PBEsol, LAK and r²SCAN with spin–orbit coupling the sheets are the program's coarser ones, since the run with the usual ones failed. The Hall tensors for assumed scattering in r²SCAN, PBEsol, LAK, HSE06 and r²SCAN with spin–orbit coupling, at 295 and 0 K, and any bands' parts of them, come instead from further runs, in which our own code summed the weak-field limit of Chambers's formula over the sheets' triangles, with no orbits. Those sheets were cut at the usual accuracy.", "definitions": "The Hall tensor R is that of E = (R B) × J, and is negative for electrons. Its mean is a third of its trace. The Hall density is 1/|eR|, from that mean, and counts the carriers only for a single round pocket. ρλ is the resistivity times an equal path, and its mean is that of the mean conductivity. The Hall mobility is the size of the mean R over the mean resistivity, so in an anisotropic metal it mixes directions. It's left out where the anisotropy is extreme, or puts it above the mobility for every choice of axes. The ballistic conductance is per area of the named plane. x lies along a, y in the plane of a and b, and z at right angles to both.", "tests": "Our tests, as shares of a Hall tensor's largest component (or of 0.5e-10 m³/C, if that is more), for assumed scattering: in the main method, finer meshes and sheets moved about 4,000 metals' tensors at 0 K by a median 0.3%, about one in 100 by over 10%, and the worst by 56%. Our own sum over the triangles stands in for the orbits where the usual sheets failed, where ρλ differs over tenfold between directions, or where the tensors at 0 and 295 K lie very far apart. In PBEsol, VASP with BoltzTraP2 repeated 131 cells of up to 8 atoms within a median 2.5% for equal paths and 5% for equal times, though a tenth were over about 20% off, and the worst 73%. The finer settings moved the mean transverse magnetoresistance at 100 T nm by a median 0.3% of itself and up to 20%, where it's over 0.001%. HSE06's k-mesh is twice as coarse as the others', and neither it nor the phonons' meshes were tested.", "lab_check": "Our Hall coefficients missed their lab check, which was fixed beforehand for equal paths. In 15 nonmagnetic compounds at room temperature, two of them silicides and none an aluminide, the main method's differed from the measured ones by a median 59%, with one sign wrong, and 5 of 14 elements' signs were wrong too. For equal times the compounds' differed by 57%, with no sign wrong. With the phonons' own scattering they differed by 39%, with no sign wrong, in the 14 that gave a value. Most of the measurements are of films or were read off figures, and three doubtful ones were left out. Other studies of three of our worst misses, which we looked for only afterwards, differ from those used by up to tenfold and lie nearer to ours, so these figures may overstate our errors up to twofold.", "series": ["Crystals in I4/mmm with 1+2 La, 2+4 N and 2 X in the primitive cell: Hall coefficients"], "doubts": ["Some of these results are doubtful; see the notes after them."], "with_the_phonons'_scattering": "Its phonons weren't calculated, so its stability is unchecked too.", "Hall_coefficient_at_295_K_for_assumed_scattering_1e-10_m3_C": {"r²SCAN": {"equal_mean_free_paths": {"field along a": -22.7, "field along c": -10.4, "mean": -18.6}, "equal_relaxation_times": {"field along a": -4.81, "field along c": -11.8, "mean": -7.15}}, "PBEsol": {"equal_mean_free_paths": {"field along a": -21.6, "field along c": -9.15, "mean": -17.4}, "equal_relaxation_times": {"field along a": -5.25, "field along c": -11.5, "mean": -7.34}}, "LAK": {"equal_mean_free_paths": {"field along a": -19.7, "field along c": -10.6, "mean": -16.7}, "equal_relaxation_times": {"field along a": -5.08, "field along c": -11.9, "mean": -7.37}}, "HSE06": {"equal_mean_free_paths": {"field along a": -6.05, "field along c": -11.5, "mean": -7.85}, "equal_relaxation_times": {"field along a": -8.44, "field along c": -12.0, "mean": -9.63}}, "r²SCAN with spin–orbit coupling": {"equal_mean_free_paths": {"field along a": -21.8, "field along c": -10.3, "mean": -18.0}, "equal_relaxation_times": {"field along a": -5.66, "field along c": -11.8, "mean": -7.71}}}, "its_mean_for_equal_paths": {"sign": "All 5 methods with a value have it negative, though they share that assumption.", "range_across_methods_1e-10_m3_C": 10.8, "as_percent_of_their_mean_size": 68.0}, "from_that_mean": {"r²SCAN": {"sign": "as of electrons", "Hall_density_1e22_per_cm3": 0.336, "Hall_density_per_atom": 0.0512}, "PBEsol": {"sign": "as of electrons", "Hall_density_1e22_per_cm3": 0.358, "Hall_density_per_atom": 0.0545, "Hall_mobility_for_each_nm_of_path_cm2_V_s": 5.0}, "LAK": {"sign": "as of electrons", "Hall_density_1e22_per_cm3": 0.374, "Hall_density_per_atom": 0.057}, "HSE06": {"sign": "as of electrons", "Hall_density_1e22_per_cm3": 0.795, "Hall_density_per_atom": 0.121}, "r²SCAN with spin–orbit coupling": {"sign": "as of electrons", "Hall_density_1e22_per_cm3": 0.347, "Hall_density_per_atom": 0.0528}}, "by_band_in_r²SCAN_for_equal_paths": {"about": "The bands near the Fermi level, upwards in energy, but for those with next to no part. Two that a screw axis sticks together on a face of the zone count as one.", "bands": [{"percent_of_the_conductivity": 75.8, "part_of_the_mean_Hall_coefficient_1e-10_m3_C": -16.7}, {"percent_of_the_conductivity": 23.8, "part_of_the_mean_Hall_coefficient_1e-10_m3_C": -1.4}, {"percent_of_the_conductivity": 0.4, "part_of_the_mean_Hall_coefficient_1e-10_m3_C": -0.458}]}, "magnetoresistance": {"about": "The rise of the resistivity in a field, in % and to no finer than 0.001, for equal paths. It depends only on the field times the path. A mean is over fields and currents along x, y and z. These values have no lab check.", "transverse_mean": {"r²SCAN": {"100 T nm": 1.3, "1000 T nm": 38.0}, "PBEsol": {"100 T nm": 1.3, "1000 T nm": 39.0}, "LAK": {"100 T nm": 0.93, "1000 T nm": 36.0}, "HSE06": {"100 T nm": 0.47, "1000 T nm": 29.0}, "r²SCAN with spin–orbit coupling": {"100 T nm": 1.1, "1000 T nm": 41.0}}, "longitudinal_mean": {"r²SCAN": {"100 T nm": 0.53, "1000 T nm": 8.6}, "PBEsol": {"100 T nm": 0.69, "1000 T nm": 9.4}, "LAK": {"100 T nm": 0.51, "1000 T nm": 9.0}, "HSE06": {"100 T nm": 0.22, "1000 T nm": 11.0}, "r²SCAN with spin–orbit coupling": {"100 T nm": 0.53, "1000 T nm": 9.1}}, "in_r²SCAN_at_100_T_nm": {"field along x": {"current along x": 0.079, "current along y": 0.22, "current along z": 3.0}, "field along y": {"current along x": 0.22, "current along y": 0.079, "current along z": 3.0}, "field along z": {"current along x": 0.6, "current along y": 0.6, "current along z": 1.4}}}, "Fermi_surface": {"r²SCAN": {"rho_lambda_1e-16_ohm_m2": {"along a": 24.9, "along c": 532.0, "mean": 36.6}, "mean_speed_1e5_m_s": 5.92, "ballistic_conductance_1e15_S_m2": {"(001)": 0.036, "(100)": 0.248, "(110)": 0.265, "(101)": 0.243, "(111)": 0.262}}, "PBEsol": {"rho_lambda_1e-16_ohm_m2": {"along a": 24.2, "along c": 293.0, "mean": 34.9}, "mean_speed_1e5_m_s": 5.25, "ballistic_conductance_1e15_S_m2": {"(001)": 0.0514, "(100)": 0.257, "(110)": 0.275, "(101)": 0.253, "(111)": 0.272}}, "LAK": {"rho_lambda_1e-16_ohm_m2": {"along a": 25.2, "along c": 689.0, "mean": 37.1}, "mean_speed_1e5_m_s": 6.07, "ballistic_conductance_1e15_S_m2": {"(001)": 0.0316, "(100)": 0.245, "(110)": 0.262, "(101)": 0.24, "(111)": 0.259}}, "HSE06": {"rho_lambda_1e-16_ohm_m2": {"along a": 25.6, "along c": 2200.0, "mean": 38.2}, "mean_speed_1e5_m_s": 7.86, "ballistic_conductance_1e15_S_m2": {"(001)": 0.0209, "(100)": 0.239, "(110)": 0.257, "(101)": 0.235, "(111)": 0.254}}, "r²SCAN with spin–orbit coupling": {"rho_lambda_1e-16_ohm_m2": {"along a": 25.0, "along c": 531.0, "mean": 36.7}, "mean_speed_1e5_m_s": 5.84, "ballistic_conductance_1e15_S_m2": {"(001)": 0.0354, "(100)": 0.247, "(110)": 0.264, "(101)": 0.243, "(111)": 0.262}}}, "at_0_K": {"Hall_coefficient_1e-10_m3_C": {"r²SCAN": {"equal_mean_free_paths": {"field along a": -57.0, "field along c": -12.4, "mean": -42.2}, "equal_relaxation_times": {"field along a": -2.63, "field along c": -11.6, "mean": -5.61}}}, "largest_change_of_a_component_with_finer_meshes_and_sheets_in_r²SCAN": {"equal_mean_free_paths": {"1e-10_m3_C": 1.8, "percent_of_the_largest_component": 3.2}, "equal_relaxation_times": {"1e-10_m3_C": 0.009, "percent_of_the_largest_component": 0.1}}}, "copper_calculated_likewise": {"Hall_coefficient_at_295_K_1e-10_m3_C": {"with_the_phonons'_scattering": {"r²SCAN": -0.399, "PBEsol": -0.389, "RPBE": -0.477}, "equal_mean_free_paths": {"r²SCAN": -0.357, "PBEsol": -0.358, "LAK": -0.35, "HSE06": -0.375}, "equal_relaxation_times": {"r²SCAN": -0.452, "PBEsol": -0.453, "LAK": -0.444, "HSE06": -0.472}}, "transverse_magnetoresistance_at_100_T_nm_percent": {"r²SCAN": 0.027, "PBEsol": 0.027, "LAK": 0.027, "HSE06": 0.028}}, "structure_in_r²SCAN": {"conventional_cell": {"lengths_A": [4.0777, 4.0777, 20.1484], "angles_deg": [90.0, 90.0, 90.0]}, "primitive_vectors_A": [[-2.0389, 2.0389, 10.0742], [2.0389, -2.0389, 10.0742], [2.0389, 2.0389, -10.0742]], "fractional_sites": [["La", 0.0, 0.0, 0.0], ["La", 0.1798, 0.1798, 0.0], ["La", 0.8202, 0.8202, 0.0], ["Nb", 0.3982, 0.3982, 0.0], ["Nb", 0.6018, 0.6018, 0.0], ["N", 0.302, 0.302, 0.0], ["N", 0.698, 0.698, 0.0], ["N", 0.5852, 0.0852, 0.5], ["N", 0.0852, 0.5852, 0.5], ["N", 0.4148, 0.9148, 0.5], ["N", 0.9148, 0.4148, 0.5]]}, "notes_on_the_results": {"doubts": ["In r²SCAN its ρλ differs 21-fold between directions, so a polycrystal's Hall coefficient can lie far from this mean.", "In r²SCAN, LAK, HSE06 and r²SCAN with spin–orbit coupling it conducts so poorly in some direction that the Hall components with the current or the Hall voltage along it, and so their mean, may be numerically unsure."]}, "run_times": ["relaxation of the crystal in our DFT code, with no result as it ran out of memory: 1,162 s on 32 vCPUs (AMD EPYC).", "r²SCAN relaxation of the crystal, with a search for lower electronic states, in our DFT code (11 atoms): 156 s on one H100.", "r²SCAN Fermi sheets at 295 K, with their orbits in a magnetic field, in our DFT code, in which at least one calculation stopped for want of memory: 164 s on 16 vCPUs (AMD EPYC).", "r²SCAN Fermi sheets at 295 K, with their orbits in a magnetic field, in our DFT code (11 atoms): 88 s on 16 vCPUs (Intel Xeon).", "r²SCAN Fermi sheets at 0 K, with their orbits in a magnetic field, in our DFT code, 2 runs (11 atoms): 111 to 370 s each on 16 vCPUs (AMD EPYC 9755, Intel Xeon).", "PBEsol Fermi sheets at 295 K, with their orbits in a magnetic field, in our DFT code, in which at least one calculation stopped for want of memory: 219 s on 16 vCPUs (Intel Xeon).", "PBEsol Fermi sheets at 295 K, with their orbits in a magnetic field, in our DFT code (11 atoms): 89 s on 16 vCPUs (Intel Xeon).", "LAK Fermi sheets at 295 K, with their orbits in a magnetic field, in our DFT code, in which at least one calculation stopped for want of memory: 313 s on 16 vCPUs (Intel Xeon).", "LAK Fermi sheets at 295 K, with their orbits in a magnetic field, in our DFT code (11 atoms): 128 s on 16 vCPUs (Intel Xeon).", "HSE06 Fermi sheets at 295 K, with their orbits in a magnetic field, in our DFT code (11 atoms): 676 s on 16 vCPUs (Intel Xeon).", "r²SCAN with spin–orbit coupling Fermi sheets at 295 K, with their orbits in a magnetic field, in our DFT code, in which at least one calculation stopped for want of memory: 775 s on 16 vCPUs (Intel Xeon).", "r²SCAN with spin–orbit coupling Fermi sheets at 295 K, with their orbits in a magnetic field, in our DFT code (11 atoms): 303 s on 16 vCPUs (Intel Xeon).", "r²SCAN Fermi sheets at 295 K, for the sum over their triangles, in our DFT code (11 atoms): 318 s on 16 vCPUs (AMD EPYC).", "PBEsol Fermi sheets at 295 K, for the sum over their triangles, in our DFT code (11 atoms): 388 s on 16 vCPUs (AMD EPYC).", "LAK Fermi sheets at 295 K, for the sum over their triangles, in our DFT code (11 atoms): 686 s on 16 vCPUs (Intel Xeon).", "HSE06 Fermi sheets at 295 K, for the sum over their triangles, in our DFT code (11 atoms): 835 s on 16 vCPUs (AMD EPYC).", "r²SCAN with spin–orbit coupling Fermi sheets at 295 K, for the sum over their triangles, in our DFT code, in which at least one calculation stopped for want of memory (11 atoms): 739 s on 16 vCPUs (Intel Xeon).", "r²SCAN with spin–orbit coupling Fermi sheets at 295 K, for the sum over their triangles, in our DFT code (11 atoms): 339 s on 32 vCPUs (AMD EPYC).", "r²SCAN Fermi sheets at 0 K, for the sum over their triangles, in our DFT code (11 atoms): 158 s on 16 vCPUs (AMD EPYC)."]}